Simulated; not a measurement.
{"material": "amorphous Al₂SiO₅", "defect": "Hf in place of Al", "method": "These results are calculated by density functional theory, in the hybrid HSE06 unless a key names another functional. The film is modelled by 6 periodic cells, with no surface, which were chosen from 8 for a low energy, a wide gap and few dangling bonds. First the learned potential PET-MAD-S 1.6 quenched them from the melt at about 70 K/ps, with springs to keep hot anions from pairing. r²SCAN then aged each by keeping whichever of over 100 local disturbances lowered it, and r²SCAN+rVV10 relaxed it to zero stress. Plain r²SCAN then relaxed its atoms once more. Each site is a random Al atom of a cell. The film only relaxes about the defect, and isn't melted or annealed with it, so an impurity that was there during growth may be bonded otherwise. Our plane-wave PAW DFT code relaxed each charge at fixed volume and spin, first in r²SCAN (500 eV) from distorted starts and from the neighbouring charges' structures, and then in HSE06 (450 eV) from the best of those, at the k-point (¼, ¼, ¼), with Γ too for the band edges. Spin–orbit coupling and zero-point motion are left out. Charged cells have Kumagai and Oba's correction, and vertical levels that of Gake et al., both in our own code, with the film's dielectric constants from perturbation theory in r²SCAN, at Γ in one to three of its cells.", "known_error": "In our tests, mostly on vacancies, H and main-group guests in oxides and nitrides, a site's thermodynamic level in HSE06 moved by 0.05 eV in VASP at the same structures (root mean square), by 0.2 in a cell four times as large, and by 0.2 with 60% more starts, which moved a mean of six sites by 0.1. Most hardly moved, and a few by 1 eV or more. Those starts moved HSE06's vertical levels by 0.4 eV, and formation energies in both HSE06 and r²SCAN by 0.2, apart from two sites in Si₃N₄. Where we compared them, HSE06's gaps of such cells lay from about 1.5 eV under measured ones (SiO₂ and AlN) to about 1 over (Nb₂O₅), so whether a level near an edge is in a real film's gap isn't settled.", "check_against_measurements": "In HSE06, eleven vertical levels in amorphous oxides were 0.9 eV from measured absorption, photoemission and detrapping energies (root mean square), which misses our bar of 0.6, though an absorption also has the attraction that these leave out. The error in a change was 1.2 eV, against 2.1 for predicting none. HSE06's thermodynamic levels in two silicate glasses failed against redox potentials in melts: under 80% of pairs were in order, and changes were worse than predicting none. A melt compensates each charge and these cells don't, and the errors follow the defect's charge, by about 1 eV for each unit.", "warnings": ["Some of these results are doubtful; see the notes after them."], "definitions": "A level is the Fermi level at which two relaxed charges are equal in energy, whatever barrier lies between them. A vertical level keeps the atoms of its first charge, and has no attraction between electron and hole. Each method's edges are its own highest filled and lowest empty levels of the same cell with nothing added. They can be tail states, and they and the film's own traps can lie on the miscoordinated atoms that a fast quench leaves. U is the level at which a charge gains an electron less that at which it loses one. It is given only at sites where every carrier is on or beside the defect, and the spin on the Hf changes in both steps with no bond between anions made or broken, so its mean needn't be the difference of the mean levels. A carrier counts as spread if under about half of it lies in a sphere of 15 atoms' volume. So small a cell can't hold a shallow, hydrogen-like state. A state with no unpaired electron is spin-restricted. Each method has its own state of each charge, which is the lowest that it found, except that one with a spread carrier has to be 0.7 eV lower to count, and one with a carrier trapped elsewhere 0.5 eV. Charges that weren't tried can be lower, as the film itself can trap further carriers. A bond is any contact within 0.45 Å of the covalent radii's sum that no third atom bridges at over 80°. Formation energies have the Fermi level at the method's own valence edge, and exchange atoms with hcp Hf and fcc Al. They leave out what the glass itself gained, where undoing the defect shows a gain. If the Hf held all the change, its formal valence would be the charge plus 3. An atom's spin or share is that in its Voronoi cell.", "charges_tried": ["+1", "0", "−1"], "site": "4 of 6", "place_angstrom": [7.61, 3.24, 8.7], "bonds_of_the_Al_that_was_there_in_r2scan": "O at 1.73, O at 1.75, O at 1.76, O at 1.79 Å", "the_host_cells_atoms_by_number_of_bonds_in_r2scan": {"Al": {"4": 18, "5": 10}, "O": {"2": 32, "3": 38}, "Si": {"4": 14}}, "structure_before_relaxing_made_from_the_r2scan_host": {"lattice_angstrom": [[10.926, -0.213, -0.21], [-0.213, 11.129, -0.059], [-0.21, -0.06, 11.373]], "positions_angstrom": {"Al1": [10.0, 1.47, 10.23], "Al2": [3.69, 10.87, 7.32], "Al3": [9.95, 1.62, 2.02], "Al4": [9.82, 5.96, 1.42], "Al5": [5.88, 5.99, 9.34], "Al6": [1.77, 3.12, 2.97], "Al7": [2.98, 7.51, 5.76], "Al8": [1.18, 3.18, 8.48], "Al9": [6.6, 6.09, 1.2], "Al10": [0.77, 9.32, 4.86], "Al11": [3.62, 2.87, 5.67], "Al12": [2.98, 0.71, 4.6], "Al13": [1.22, 1.07, 0.78], "Al14": [10.4, 7.32, 9.22], "Al15": [5.35, 3.77, 0.96], "Al16": [4.93, 5.33, 3.99], "Al17": [-0.33, 4.64, 10.4], "Al18": [6.81, 1.08, 1.18], "Al19": [8.68, 5.69, 7.91], "Al20": [7.74, 8.17, 2.34], "Al21": [1.74, 6.27, 3.67], "Al22": [2.37, 0.58, 9.77], "Al23": [8.44, 3.48, 0.31], "Al24": [7.26, 8.4, 8.08], "Al25": [5.52, 8.25, 11.41], "Al26": [3.51, 3.66, 9.93], "Al27": [5.66, 2.2, 3.63], "O28": [5.34, 9.38, 4.23], "O29": [8.39, 2.62, 10.13], "O30": [2.82, 9.08, 6.75], "O31": [9.15, 1.38, 6.06], "O32": [2.52, 2.31, 9.28], "O33": [1.54, 7.72, 4.74], "O34": [0.38, 2.98, 6.96], "O35": [2.25, 2.08, 1.72], "O36": [2.45, 2.41, 4.42], "O37": [8.39, 6.2, 6.28], "O38": [10.24, 5.56, 8.85], "O39": [7.21, 1.9, 4.26], "O40": [5.42, 5.12, 2.27], "O41": [2.62, 6.77, 0.73], "O42": [5.22, 10.34, 6.67], "O43": [9.47, 3.7, 5.05], "O44": [3.12, 6.6, 7.2], "O45": [8.81, 3.63, 7.47], "O46": [6.91, 8.36, 6.22], "O47": [1.99, 10.75, 8.23], "O48": [2.98, 0.13, 0.08], "O49": [5.92, 7.44, 8.49], "O50": [1.88, 10.49, 4.3], "O51": [1.28, 4.69, 0.01], "O52": [6.09, 6.08, 5.01], "O53": [2.08, 4.69, 8.91], "O54": [3.59, 1.15, 6.25], "O55": [0.25, 9.55, 6.5], "O56": [8.29, 6.78, 1.36], "O57": [5.67, 6.51, 10.99], "O58": [0.54, 6.9, 2.2], "O59": [9.47, 4.91, 2.76], "O60": [1.68, 9.13, 0.89], "O61": [0.85, 8.37, 8.78], "O62": [3.99, 8.98, 11.11], "O63": [0.04, 0.26, 2.01], "O64": [6.2, 10.88, 2.12], "O65": [6.89, 9.19, 10.92], "O66": [9.0, 0.02, 10.45], "O67": [-0.01, 2.99, 3.23], "O68": [3.73, 9.89, 2.17], "O69": [4.34, 0.44, 9.05], "O70": [3.47, 6.31, 4.38], "O71": [5.65, 2.29, 1.85], "O72": [9.34, 0.54, 3.49], "O73": [4.63, 0.71, 3.82], "O74": [8.29, 2.04, 1.42], "O75": [6.45, 0.58, 10.73], "O76": [9.64, 4.75, 0.12], "O77": [10.66, 2.08, 0.48], "O78": [7.29, 4.99, 8.88], "O79": [7.94, 7.64, 3.97], "O80": [6.95, 4.37, 0.49], "O81": [-0.22, 7.35, 11.19], "O82": [8.76, 7.52, 8.55], "O83": [-0.18, 3.1, 9.56], "O84": [0.68, 0.74, 10.4], "O85": [4.88, 2.62, 10.56], "O86": [8.56, 9.61, 1.85], "O87": [3.31, 4.0, 6.83], "O88": [7.45, 10.6, 5.13], "O89": [3.81, 4.4, 0.23], "O90": [4.84, 3.52, 4.49], "O91": [6.32, 2.11, 8.43], "O92": [10.36, 9.16, 3.6], "O93": [4.47, 4.92, 8.95], "O94": [2.35, 4.79, 2.47], "O95": [0.8, 5.05, 4.48], "O96": [7.27, 10.08, 8.53], "O97": [6.11, 7.85, 1.74], "Si98": [10.36, 4.15, 3.81], "Si99": [7.41, 10.44, 10.08], "Si100": [6.18, 9.73, 5.6], "Si101": [4.96, 10.42, 3.03], "Si102": [5.49, 1.43, 9.61], "Si103": [7.39, 6.96, 5.29], "Si104": [1.37, 9.35, 7.61], "Si105": [8.31, 0.87, 4.78], "Si106": [9.75, 2.86, 6.38], "Si107": [3.23, 5.19, 7.86], "Si108": [9.76, 10.24, 2.66], "Si109": [2.5, 5.15, 0.87], "Si110": [3.16, 9.81, 0.66], "Si111": [1.21, 7.61, 0.85], "Hf112": [7.61, 3.24, 8.7]}}, "gap_in_hse06_ev": 5.76, "gap_in_r2scan_ev": 4.61, "levels": [{"charges": "+1/0", "above_valence_edge_in_hse06_ev": 4.82, "below_conduction_edge_in_hse06_ev": 0.94, "above_valence_edge_in_r2scan_ev": 3.9}, {"charges": "0/−1", "above_valence_edge_in_hse06_ev": 3.42, "below_conduction_edge_in_hse06_ev": 2.34, "above_valence_edge_in_r2scan_ev": 2.53}, {"charges": "+1/−1", "above_valence_edge_in_hse06_ev": 4.12, "below_conduction_edge_in_hse06_ev": 1.64, "above_valence_edge_in_r2scan_ev": 3.22}], "vertical_levels": [{"from_charge": "0", "to_charge": "+1", "above_valence_edge_in_hse06_ev": 3.34, "below_conduction_edge_in_hse06_ev": 2.42}, {"from_charge": "−1", "to_charge": "0", "above_valence_edge_in_hse06_ev": 1.14, "below_conduction_edge_in_hse06_ev": 4.62}], "u_by_charge_in_hse06_ev": {"0": -1.4}, "states_in_hse06": [{"charge": "+1", "unpaired_electrons": 0, "lowest_of_the_charges_tried_at_fermi_levels": "below 4.12 eV", "formation_energy_in_r2scan_ev": -1.9, "correction_included_in_hse06_ev": 0.46, "bonds_of_the_added_Hf": "O at 1.89, O at 1.91, O at 1.96, O at 2.00 Å", "unpaired_electrons_tried_in_either_method": [0], "starts": {"HSE06": 1, "r²SCAN": 9}, "largest_force_ev_per_angstrom": 0.019, "relaxed_positions_of_atoms_that_moved_over_0.15_angstrom": {"Al5": [5.81, 6.15, 9.34], "Al13": [1.41, 0.77, 0.85], "Al19": [8.68, 5.97, 7.93], "Al23": [8.64, 3.45, 0.46], "Al24": [7.21, 8.55, 8.13], "O31": [9.26, 1.33, 5.96], "O45": [8.85, 3.49, 7.39], "O47": [1.84, 10.83, 8.15], "O49": [5.84, 7.65, 8.61], "O59": [9.49, 4.66, 2.53], "O63": [-0.03, 0.3, 1.87], "O69": [4.18, 0.29, 9.12], "O76": [9.57, 4.91, -0.05], "O77": [10.33, 2.46, 0.52], "O78": [7.24, 5.23, 8.76], "O82": [8.74, 7.69, 8.58], "O84": [0.67, 0.83, 10.55], "O85": [4.92, 2.61, 10.41], "O87": [3.47, 4.02, 6.83], "O91": [6.14, 1.79, 8.29], "O92": [10.44, 9.12, 3.4], "Si102": [5.38, 1.26, 9.6], "Hf112": [7.41, 3.24, 8.62]}}, {"charge": "0", "unpaired_electrons": 1, "carriers": "on or beside the defect", "formation_energy_in_r2scan_ev": 2.0, "bonds_of_the_added_Hf": "O at 1.92, O at 1.96, O at 2.06, O at 2.09 Å", "atoms_with_most_spin": [{"atom": "Hf112", "spin": 0.56}], "unpaired_electrons_tried_in_either_method": [1], "starts": {"HSE06": 1, "r²SCAN": 11}, "largest_force_ev_per_angstrom": 0.018, "relaxed_positions_of_atoms_that_moved_over_0.15_angstrom": {"O29": [8.32, 2.56, 10.28], "O37": [8.47, 6.36, 6.22], "O45": [8.94, 3.91, 7.3], "O47": [1.85, 10.81, 8.13], "O59": [9.51, 4.8, 2.53], "O69": [4.18, 0.26, 9.13], "O78": [7.36, 5.1, 8.77], "O91": [6.13, 1.74, 8.34], "Si102": [5.35, 1.24, 9.65], "Hf112": [7.58, 3.03, 8.58]}}, {"charge": "−1", "unpaired_electrons": 0, "carriers": "on or beside the defect", "lowest_of_the_charges_tried_at_fermi_levels": "above 4.12 eV", "formation_energy_in_r2scan_ev": 4.53, "correction_included_in_hse06_ev": -0.08, "bonds_of_the_added_Hf": "O at 1.90, O at 2.03, O at 2.04, O at 2.16, Si at 2.70 Å", "unpaired_electrons_tried_in_either_method": [0, 2], "starts": {"HSE06": 1, "r²SCAN": 15}, "largest_force_ev_per_angstrom": 0.013, "relaxed_positions_of_atoms_that_moved_over_0.15_angstrom": {"Al11": [4.2, 2.88, 6.05], "Al12": [3.02, 0.86, 4.77], "Al23": [8.4, 3.43, 0.14], "O29": [8.32, 2.56, 9.97], "O36": [2.63, 2.5, 4.49], "O50": [1.96, 10.6, 4.45], "O54": [3.67, 1.14, 6.39], "O59": [9.53, 4.83, 2.62], "O75": [6.43, 0.48, 10.88], "O76": [9.57, 4.73, -0.03], "O78": [7.17, 5.06, 8.78], "O87": [3.08, 3.9, 6.86], "O91": [5.72, 2.98, 6.96], "Hf112": [7.1, 3.1, 8.26]}}], "notes_on_the_results": {"warnings": ["HSE06 often shares a hole between two O in silica, as at five of our six sites of Al there, where spin resonance finds it on one."]}}